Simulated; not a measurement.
{"formula": "Rh4Zn2AlSn", "space_group": "P4/mmm", "property": "surface energy and work function", "of": {"face": "(1 0 0)", "terminations": ["Rh2ZnAl, with Rh2ZnSn at 2.15 Å beneath it as cut", "Rh2ZnSn, with Rh2ZnAl at 2.15 Å beneath it as cut"]}, "method": {"name": "r²SCAN on a slab", "program": "dft", "known_error": "In our r²SCAN tests, work functions were 0.2 eV too low on average and up to 0.7 (37 faces of 16 crystals), and five elements' mean surface energies within 21% of measurement; compounds' are untested."}, "notes": ["The surface stress is rough: in our test on one face of a metal, it went from 0.8 to 1.9 N/m with the mesh and the thickness.", "The cut breaks 15.3 Rh–Rh (3.04 Å), 15.3 Rh–Zn (2.60 to 2.66 Å), 7.6 Rh–Al (2.60 Å), 7.6 Rh–Sn (2.66 Å), 7.6 Zn–Al (3.04 Å) and 7.6 Zn–Sn (3.04 Å) bonds per nm², for the two new faces together.", "The slab's two sides differ, so its energy and stress are their means, and any pair of numbers is in the order of the terminations.", "The slab is bare and stoichiometric. A learned potential (PET-OMat) chose its cut and starting positions, from which r²SCAN relaxed it, with its middle held. A reconstruction may have been missed, and no other thickness was tried.", "The values leave out spin–orbit coupling."], "values": {"mean_surface_energy_J_per_m2": 1.76, "work_function_eV": [4.73, 4.63], "mean_tensile_surface_stress_averaged_over_directions_N_per_m": 2.9, "outer_atoms_move_out_from_slab_middle_A": [{"Rh": -0.07, "Zn": 0.11, "Al": -0.08}, {"Rh": -0.15, "Zn": 0.04, "Sn": 0.18}]}, "structure": {"cell": {"a": 4.298, "c": 6.091}, "sites": [["Rh", "4i", 0, 0.5, 0.2583], ["Zn", "1a", 0, 0, 0], ["Zn", "1d", 0.5, 0.5, 0.5], ["Al", "1b", 0, 0, 0.5], ["Sn", "1c", 0.5, 0.5, 0]], "relaxed_in": "r²SCAN", "starting_structure": "a calculated one from the Open Quantum Materials Database", "slab": {"atoms": 24, "thickness_A": 12.9, "surface_cell": {"a": 4.3, "b": 6.09, "gamma": 90.0}}}, "ground_state": {"method": "r²SCAN", "program": "dft", "energy_above_hull_meV_per_atom": 6, "magnetic_order": "none"}, "run_times": {"this_property": ["The learned potential PET-OMat, first guess at the structure, which DFT may not use (8 atoms): 7 s on 4 vCPUs (Intel Xeon).", "The learned potential PET-OMat, screening and relaxations of candidate slabs, 4 runs (at most 112 atoms): from 16 s (1 face) to 1.9 min (13 faces) on 16 vCPUs (Intel Xeon), summing to 3.1 min.", "r²SCAN relaxation in a fixed cell, 5 runs (cell with vacuum): from 22 s (24 atoms, 45 k-points, 5 steps) to 85 s (48 atoms, 36 k-points, 5 steps) on 16 vCPUs, summing to 3.5 min.", "r²SCAN single point, 7 runs: from 9 s (16 atoms, 891 k-points) to 1.8 min (48 atoms, 81 k-points, cell with vacuum) on 16 vCPUs, summing to 6.4 min.", "r²SCAN single point, 2 runs (8 atoms): 31 s (1,872 k-points) and 53 s (1,976 k-points) on 4 vCPUs (Intel Xeon).", "Together these used 3.6 vCPU-hours.", "These runs were for 5 cuts of its faces together."]}}